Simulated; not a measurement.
{"formula": "RbPbCuCl4", "space_group": "P2_1/m", "property": "Bader charges", "method": {"name": "r²SCAN+rVV10, with Bader's analysis of the density", "program": "our DFT code", "known_error": "In our tests on over 100 crystals, our DFT code's and VASP's mean charges of an element differed by 0.01 e in the median, and by about 0.3 e at most, in perchlorates, where our DFT code's match a calculation with all the electrons."}, "notes": ["A Bader charge is not an oxidation state: in a salt it's usually smaller, and in an alloy it also counts how the atoms share the space.", "Our own script averages the atoms' charges, and gives any maximum of the density on a bond between two like atoms of a non-metal or metalloid to those atoms.", "The values leave out spin–orbit coupling.", "The remaining notes are on the crystal's structure and ground state.", "r²SCAN binds monovalent Cu in halides too weakly against divalent Cu and the metal, by 0.3 to 0.5 eV for each Cu atom in our tests against measurement. So it makes the real CuCl, CuBr and CuI unstable, and halides with less Cu too stable.", "r²SCAN+rVV10 puts Cu's and Ag's filled d levels too high, so such a compound's gap is typically 1 to 2 eV too narrow, and can close.", "With spin–orbit coupling a gap in r²SCAN+rVV10 is usually too narrow, so it needn't be nearer the real one than the gap without."], "values": {"mean_charges_e": {"Rb": 0.87, "Pb": 1.3, "Cu": 0.61, "Cl": -0.7}, "mean_basin_volumes_Å3": {"Rb": 27.6, "Pb": 23.1, "Cu": 13.4, "Cl": 29.5}}, "structure": {"cell": {"a": 6.218, "b": 6.873, "c": 9.192, "beta": 111.85}, "sites": [["Rb", "2e", 0.2578, 0.25, 0.4426], ["Pb", "2e", 0.2776, 0.25, 0.9483], ["Cu", "2e", 0.7671, 0.25, 0.823], ["Cl", "2e", 0.8782, 0.25, 0.6209], ["Cl", "2e", 0.9172, 0.25, 0.0849], ["Cl", "4f", 0.4802, 0.5048, 0.7766]], "relaxed_in": "r²SCAN+rVV10", "starting_structure": "a calculated one from the Alexandria database"}, "ground_state": {"method": "r²SCAN+rVV10", "program": "our DFT code", "energy_above_hull_meV_per_atom": 29, "magnetic_order": "none"}, "run_times": {"this_property": ["Our DFT code, r²SCAN+rVV10 single point with Bader charges (14 atoms, 120 k-points): 10 s on 16 vCPUs (Intel Xeon)."]}}